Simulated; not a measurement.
{"formula": "CsZnScS3", "space_group": "Cmcm", "property": "spin–orbit splittings at the band edges", "method": {"name": "r²SCAN with spin–orbit coupling", "program": "dft", "known_error": "In our tests on 11 semiconductors with no atom heavier than tellurium, r²SCAN's split-off energies were typically 5% under the measured ones (in Carrier and Wei, arXiv:cond-mat/0403409), while its gaps are usually too narrow, and its spin splittings have had only one test against measurement (Sakano et al., arXiv:1205.3005)."}, "notes": ["The bands, and so the gap, were made self-consistent with spin–orbit coupling, with no atom moved.", "The crystal has an inversion, which with time reversal keeps every level twofold, so no band's spins are split.", "Coordinates of k are in the reciprocal axes of the conventional cell.", "The remaining notes are on the crystal's structure and ground state.", "The gap in r²SCAN+rVV10 is typically 20 to 30% too narrow, by our tests."], "values": {"r²SCAN_gap_without_the_coupling_eV": 2.44, "r²SCAN_gap_with_the_coupling_eV": 2.42, "valence_top_at": "Γ", "conduction_bottom_at": "near k = (0.5, 0.17, 0)", "valence_spin_splitting_meV": 0, "valence_spin_splitting_coefficient_α_eV_Å": 0, "conduction_spin_splitting_meV": 0, "conduction_spin_splitting_coefficient_α_eV_Å": 0}, "structure": {"cell": {"a": 3.83, "b": 15.29, "c": 10.073}, "sites": [["Cs", "4c", 0, 0.2593, 0.25], ["Zn", "4c", 0, 0.5396, 0.25], ["Sc", "4a", 0, 0, 0], ["S", "4c", 0, 0.949, 0.25], ["S", "8f", 0, 0.3888, 0.5507]], "relaxed_in": "r²SCAN+rVV10", "starting_structure": "a calculated one, made by putting other elements into a structure from the Materials Project or the Crystallography Open Database and relaxing it with the learned potential PET-OMat"}, "ground_state": {"method": "r²SCAN+rVV10", "program": "dft", "energy_above_hull_meV_per_atom": 0, "magnetic_order": "none"}, "notes_on_the_results": {"notes": ["Without the coupling, neither edge is a threefold level that lies clear of the other bands, so no split-off energy is given."]}, "run_times": {"this_property": ["r²SCAN single point, 2 runs (12 atoms): 9 s (48 k-points) and 14 s (144 k-points) on 4 vCPUs.", "r²SCAN single point with band energies (12 atoms, 48 k-points, bands at 67 k-points): 8 s on 16 vCPUs (AMD EPYC).", "r²SCAN single point with band energies (12 atoms, 48 k-points, bands at 29 k-points): 15 s on 4 vCPUs (Intel Xeon).", "r²SCAN+SOC single point with band energies (12 atoms, 48 k-points, with a search for the band edges over many further k-points): 12 s on 16 vCPUs (AMD EPYC).", "Together these used 7.9 vCPU-minutes."]}}